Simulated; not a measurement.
{"formula": "Ca5Pd2Bi", "space_group": "I4/mcm", "property": "relaxed structure and formation energy", "method": {"name": "r²SCAN", "program": "our DFT code", "known_error": "On alloys and other crystals with few anions or none in our tests, it missed measured formation enthalpies by 0.05 eV per atom and volumes by 1.5% on average. Its competing phases and elements may have used any of our builds. Put on one zero, their energies agreed within 0.13 meV per atom in nine of ten, but about one magnetic run in fifty ended in another state."}, "notes": ["A learned potential took the relaxation's first steps, and DFT finished it. No distortion of lower symmetry was looked for, except any that an order of spins or orbitals brings, so the crystal may be unstable against one.", "The values with spin–orbit coupling rest on a further run, with no atom moved. All the others leave it out. In our tests on six compounds, our DFT code and VASP differed by 0.01 eV per atom on average in the coupling's effect on the formation energy.", "The hull is built from a list of measured and predicted phases of these elements, in the same method. Most of those were relaxed by a learned potential and then loosely by DFT, which in a few left the potential's cell as it was.", "In our tests the cohesive energies of 22 transition metals missed by 0.4 eV per atom on average, and a compound carries its elements' errors in proportion.", "Without spin–orbit coupling, which lowers free atoms of Tl, Pb, Bi and Po, the cohesive energy is too high.", "The states at the Fermi level are averaged over about 0.1 eV.", "A label such as Ca1 counts that element's sites, in the structure's order.", "The formation energy is relative to fcc Ca, fcc Pd (ferromagnetic in r²SCAN, unlike the real metal; the moments lower that metal by about 10 meV per Pd atom) and rhombohedral Bi.", "Our list of phases has no other structure of this formula, so none was compared."], "structure": {"cell": {"a": 7.905, "c": 14.627}, "sites": [["Ca", "4c", 0, 0, 0], ["Ca", "16l", 0.1682, 0.6682, 0.1344], ["Pd", "8h", 0.3761, 0.8761, 0], ["Bi", "4a", 0, 0, 0.25]], "relaxed_in": "r²SCAN", "before_relaxation": {"source": "a calculated one, made by putting other elements into a structure from the Materials Project or the Crystallography Open Database and relaxing it with the learned potential PET-OMat", "space_group": "I4/mcm", "cell": {"a": 7.973, "c": 14.679}, "sites": [["Ca", "4c", 0, 0, 0], ["Ca", "16l", 0.167, 0.667, 0.1341], ["Pd", "8h", 0.3746, 0.8746, 0], ["Bi", "4a", 0, 0, 0.25]]}}, "values": {"formation_energy_eV_per_atom": -0.724, "energy_above_hull_meV_per_atom": 18, "cohesive_energy_eV_per_atom": 3.34, "band_gap_eV": 0.0, "states_at_fermi_level_per_eV_per_atom": 0.52, "unenhanced_sommerfeld_coefficient_mJ_per_K2_per_mol_of_atoms": 1.24, "density_g_per_cm3": 4.52, "volume_Å3_per_atom": 28.56, "magnetic_order": "none", "formation_energy_with_spin_orbit_eV_per_atom": -0.713, "band_gap_with_spin_orbit_eV": 0.0, "states_at_fermi_level_with_spin_orbit_per_eV_per_atom": 0.53, "dimensions_of_bonding": 3, "is_polar": false, "nearest_neighbours_Å": {"Pd–Pd": 2.77, "Ca–Pd": 3.04, "Ca–Bi": 3.39}, "neighbours": {"Ca1": "4 Pd at 3.13 Å, 8 Ca at 3.54 Å and 2 Bi at 3.66 Å", "Ca2": "3 Pd (1 at 3.04 and 2 at 3.05 Å), 2 Bi at 3.39 Å and 5 Ca at 3.54 to 3.93 Å", "Pd": "1 Pd at 2.77 Å and 8 Ca (2 at 3.04, 4 at 3.05 and 2 at 3.13 Å)", "Bi": "10 Ca (8 at 3.39 and 2 at 3.66 Å)"}, "lowest_mixture_of_other_formulas": [{"formula": "Ca3Pd2", "space_group": "R-3", "share_of_atoms": 0.5, "formation_energy_eV_per_atom": -0.621, "structure_is_from": "the Materials Project"}, {"formula": "Ca5Bi3", "space_group": "Pnma", "share_of_atoms": 0.333, "formation_energy_eV_per_atom": -1.042, "structure_is_from": "the Materials Project"}, {"formula": "Ca7Pd3", "space_group": "Pnma", "share_of_atoms": 0.167, "formation_energy_eV_per_atom": -0.503, "structure_is_by_analogy": true}], "energy_above_that_mixture_meV_per_atom": 18}, "notes_on_the_results": {"notes": ["The relaxed crystal is itself among the listed phases, one from Alexandria.", "The relaxation ended with a net 0.32 μB in its cell of 16 atoms, which counts as only a trace, so the final run had no spin."]}, "run_times": {"relaxation_and_ground_state": ["The learned potential PET-MAD, first guess at the structure, which DFT may not use (16 atoms): 16 s on 4 vCPUs (AMD EPYC).", "Our DFT code, r²SCAN single point, 4 runs (16 atoms): from 7 s (75 k-points, light settings) to 28 s (3×3×3 k-mesh, spin-polarised) on 4 vCPUs (AMD EPYC), summing to 63 s.", "Our DFT code, r²SCAN relaxation (16 atoms, 5×5×5 k-mesh, spin-polarised, 5 steps): 23 s on 16 vCPUs (AMD EPYC).", "Our DFT code, r²SCAN single point with band energies (16 atoms, 5×5×5 k-mesh, bands at 61 k-points): 16 s on 16 vCPUs (Intel Xeon).", "Our DFT code, r²SCAN single point with density of states (16 atoms, 75 k-points, 600-point k-mesh for the density of states): 14 s on 16 vCPUs (AMD EPYC).", "Our DFT code, r²SCAN+SOC single point with density of states (16 atoms, 75 k-points, 600-point k-mesh for the density of states): 2.1 min on 16 vCPUs (Intel Xeon).", "Together these used 53 vCPU-minutes."]}}